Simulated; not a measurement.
{"formula": "Cs2ReClF5", "space_group": "I4mm", "property": "band gap", "method": {"name": "HSE06, without phonons or spin–orbit coupling", "program": "dft", "known_error": "In our one test on a magnet of a 4d or 5d metal HSE06's gap was about 2 eV wider than the measured one, and in 44 magnetic insulators of 3d metals it missed by 0.7 eV on average."}, "notes": ["Whether the gap is direct is judged in the zone of the magnetic cell, which is twice as large as the crystal's primitive cell and folds its bands.", "Excitations within a partly filled d shell can absorb light far below this gap.", "Spin–orbit coupling, which is left out, may change this gap.", "The remaining notes are on the crystal's structure and ground state.", "The magnetic orders were compared without spin–orbit coupling, which is strong on Re, and can change which is lowest.", "r²SCAN can choose the wrong magnetic order, or give one to a crystal that really has none."], "structure": {"cell": {"a": 6.872, "c": 8.625}, "sites": [["Cs", "4b", 0, 0.5, 0], ["Re", "2a", 0, 0, 0.2428], ["Cl", "2a", 0, 0, 0.9689], ["F", "2a", 0, 0, 0.4688], ["F", "8c", 0.202, 0.202, 0.2479]], "relaxed_in": "r²SCAN", "starting_structure": "a calculated one from the Alexandria database"}, "values": {"band_gap_eV": 3.9, "gap_type": "indirect, but nearly direct", "least_direct_gap_eV": 3.92, "band_gap_with_spin_orbit_eV": null}, "ground_state": {"method": "r²SCAN", "program": "dft", "energy_above_hull_meV_per_atom": 25, "band_gap_eV": 2.46, "band_gap_with_spin_orbit_eV": 2.18, "magnetic_order": "antiferromagnetic"}, "notes_on_the_results": {"notes": ["HSE06 with spin–orbit coupling isn't set up here for magnets. The change that the coupling makes in r²SCAN would leave a gap of 3.62 eV, but what it does to this partly filled shell there needn't hold in HSE06."]}, "run_times": {"this_property": ["HSE06 single point with band energies (18 atoms, 3×3×3 k-mesh, bands at 5 k-points, spin-polarised): 70 s on 16 vCPUs (Intel Xeon)."]}}